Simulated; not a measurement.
{"formula": "Hf2MoO6", "space_group": "P-1", "property": "relaxed structure and formation energy", "method": {"name": "r²SCAN+U (U = 2.7 eV on Mo)", "program": "our DFT code", "known_error": "On oxides and halides with a U in our tests, it missed measured formation enthalpies by 0.03 eV per atom and volumes by 1% on average. Its competing phases and elements may have used one too. Put on one zero, their energies agreed within 0.13 meV per atom in nine of ten, but about one magnetic run in fifty ended in another state."}, "notes": ["The values with spin–orbit coupling rest on a further run, with no atom moved and the spins started along c. All the others leave it out.", "The hull is built from a list of measured and predicted phases of these elements, in the same method. Most of those were relaxed by a learned potential and then loosely by DFT, which in a few left the potential's cell as it was.", "The energies of the metals with a U, and of O₂, F₂ and Cl₂, each have a shift that is fitted to measured formation enthalpies.", "A label such as O1 counts that element's sites, in the structure's order.", "The formation energy is relative to hcp Hf, Mo's fitted energy and O₂'s fitted energy.", "Our list of phases has no other structure of this formula, so none was compared.", "In r²SCAN+U, our DFT code puts Mo₂O₃, of which our lists have no measured sample, 0.2 eV per Mo below a mixture of Mo and MoO₂, with the metal at its fitted energy. VASP, whose U acts on other orbitals, puts it 0.1 eV above. So the energy of a reaction in which trivalent Mo changes its valence is unsure by a few tenths of an eV per Mo, which can bear on the energy above the hull.", "The gap in r²SCAN+U may be too narrow, but a U on Mo or W can also open a gap in a crystal that is really a metal.", "r²SCAN+U can choose the wrong magnetic order, or give one to a crystal that really has none."], "caution": "Some of these results are doubtful; see the notes after them.", "values": {"formation_energy_eV_per_atom": -3.208, "energy_above_hull_meV_per_atom": 76, "band_gap_eV": 1.54, "gap_is_direct": false, "least_direct_gap_eV": 1.57, "density_g_per_cm3": 9.06, "volume_Å3_per_atom": 11.18, "magnetic_order": "ferromagnetic", "kind_of_order_is_decided_in_this_method": false, "net_moment_μB_per_formula_unit": 2.0, "formation_energy_with_spin_orbit_eV_per_atom": -3.204, "band_gap_with_spin_orbit_eV": 1.54, "dimensions_of_bonding": 3, "is_polar": false, "nearest_neighbours_Å": {"Mo–O": 2.01, "Hf–O": 2.07}, "neighbours": {"Hf": "7 O at 2.07 to 2.27 Å", "Mo": "6 O (2 at 2.01, 2 at 2.02 and 2 at 2.13 Å) [MoO₆ octahedron, angles 73 to 107°]", "O1": "1 Mo at 2.02 Å and 2 Hf at 2.07 and 2.08 Å", "O2": "4 Hf at 2.16 to 2.27 Å", "O3": "2 Mo at 2.01 and 2.13 Å and 1 Hf at 2.07 Å"}, "shortest_distances_of_other_pairs_Å": {"Hf–Hf": 3.31, "Mo–Mo": 3.31, "Hf–Mo": 3.64}, "lowest_mixture_of_other_formulas": [{"formula": "HfO2", "space_group": "P2_1/c", "share_of_atoms": 0.667, "formation_energy_eV_per_atom": -3.9, "structure_is_from": "the Materials Project"}, {"formula": "MoO2", "space_group": "P4_2/mnm", "share_of_atoms": 0.333, "formation_energy_eV_per_atom": -2.052, "structure_is_from": "the Materials Project"}], "energy_above_that_mixture_meV_per_atom": 76}, "structure": {"cell": {"a": 3.314, "b": 4.043, "c": 7.915, "alpha": 75.58, "beta": 78.78, "gamma": 89.8}, "sites": [["Hf", "2i", 0.3222, 0.328, 0.3442], ["Mo", "1a", 0, 0, 0], ["O", "2i", 0.1175, 0.7941, 0.7888], ["O", "2i", 0.266, 0.7556, 0.4641], ["O", "2i", 0.4236, 0.7302, 0.1182]], "relaxed_in": "r²SCAN+U (U = 2.7 eV on Mo)", "before_relaxation": {"source": "a calculated one from the Alexandria database", "space_group": "P-1", "cell": {"a": 3.343, "b": 4.07, "c": 7.989, "alpha": 75.66, "beta": 78.78, "gamma": 89.82}, "sites": [["Hf", "2i", 0.3217, 0.3276, 0.3455], ["Mo", "1a", 0, 0, 0], ["O", "2i", 0.1183, 0.7928, 0.7867], ["O", "2i", 0.2656, 0.7543, 0.4649], ["O", "2i", 0.423, 0.727, 0.1206]]}}, "notes_on_the_results": {"notes": ["DFT reaches this structure both by itself and after a learned potential has taken the relaxation's first steps. No distortion of lower symmetry was looked for, except any that an order of spins or orbitals brings, so the crystal may be unstable against one.", "Through its 7 O, Hf shares edges with 6 Hf, and corners with 2 Hf and 4 Mo. Through its 6 O, Mo shares edges with 2 Mo, and corners with 8 Hf.", "The magnetic order is undecided, since the lowest states are too close to rank with confidence.", "The gap depends on the order: in r²SCAN+U and on the same k-points, another state, with opposed spins and no net moment, has a gap that is 0.16 eV wider.", "Occupations of the d shells' natural orbitals, out of 1 for each spin, with U = 2.7 eV on Mo: Mo, majority 0.98, 0.97, 0.38, 0.33, 0.32 and minority 0.33, 0.30, 0.20, 0.14, 0.11.", "The electrons with a U may settle in several states, and this is the lowest that a search found in this cell.", "The band gap is indirect, from a point near k = (0.25, 0.06, −0.05) to a point near k = (0.22, 0.15, −0.18). At their nearest, the two edges' k-points lie 0.20 Å⁻¹ apart. Both edges of the gap belong to the majority spin. The least direct gap within one spin lies at a point near k = (0.23, 0.12, −0.12). Here k is in the reciprocal axes of the conventional cell.", "A U works against bonds between atoms of Mo or W, and favours moments in their place. In our tests the U stretched the Mo–Mo pairs of four halides 0.6 to 0.7 Å beyond their measured lengths, which r²SCAN alone missed by 0.2 to 0.3. It stretched two other crystals' by 0.2, and left several as they were. In this crystal, atoms of Mo or W have moments, and their polyhedra share edges or faces. Not all such neighbours really bond. But if these do, their moments, their couplings and the gap may be false, and a form with shorter bonds may be more stable. An oxide may also seem much more stable than it is: of 36 with such moments, the U lowered the energy above the hull in 28, and by over 100 meV per atom in 11."]}, "run_times": {"relaxation_and_ground_state": ["The learned potential PET-MAD, first guess at the structure, which DFT may not use (9 atoms): 13 s on 4 vCPUs (AMD EPYC).", "Our DFT code, r²SCAN+U single point, 19 runs (9 atoms): from 8 s (48 k-points, spin-polarised, light settings) to 18 s (160 k-points, spin-polarised, light settings) on 4 vCPUs (AMD EPYC), summing to 4.0 min.", "Our DFT code, r²SCAN+U single point, 13 runs (spin-polarised, light settings): from 6 s (18 atoms, 60 k-points) to 21 s (36 atoms, 36 k-points) on 16 vCPUs, summing to 3.0 min.", "Our DFT code, r²SCAN+U search for the lowest filling of the orbitals, 3 runs (9 atoms, 32 k-points, spin-polarised, light settings): 10 to 38 s each on 4 vCPUs (AMD EPYC), summing to 65 s.", "Our DFT code, r²SCAN+U relaxation, 5 runs: from 10 s (9 atoms, 60 k-points, spin-polarised, 7 steps) to 28 s (18 atoms, 192 k-points, spin-polarised, 2 steps) on 16 vCPUs (AMD EPYC), summing to 94 s.", "Our DFT code, r²SCAN+U single point with band energies, 3 runs (9 atoms, 384 k-points, spin-polarised): from 14 s (bands at 31 k-points) to 22 s (bands at 326 k-points) on 16 vCPUs (AMD EPYC), summing to 51 s.", "Our DFT code, r²SCAN+U single point with band energies (9 atoms, 60 k-points, bands at 21 k-points, spin-polarised): 19 s on 4 vCPUs (Intel Xeon Platinum 8259CL).", "Our DFT code, r²SCAN+U+SOC single point with band energies (9 atoms, 60 k-points, bands at 21 k-points): 37 s on 16 vCPUs (AMD EPYC).", "Together these used 2.0 vCPU-hours."]}}